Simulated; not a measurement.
{"formula": "RbCaErBr6", "space_group": "P-31c", "property": "relaxed structure and formation energy", "method": {"name": "r²SCAN+rVV10", "program": "our DFT code"}, "notes": ["A learned potential took the relaxation's first steps, and DFT finished it. No distortion of lower symmetry was looked for, except any that an order of spins or orbitals brings, so the crystal may be unstable against one.", "The hull is built from a list of measured and predicted phases of these elements, in the same method. Most of those were relaxed by a learned potential and then loosely by DFT, which in a few left the potential's cell as it was.", "Our list of phases has no other structure of this formula, so none was compared.", "Er is calculated as trivalent, with its 4f electrons held in the core, so their moment and levels are left out. Its PAW file is pslibrary's, regenerated with an added f projector that was set by agreement with VASP.", "Holding 4f in the core leaves false steps in formation energy from one lanthanide to the next. The energy above the hull mostly cancels these steps. A frozen 4f shell overstates the lanthanides' contraction. In our r²SCAN tests against measured cells, insulators' volumes were typically 2% too large with Pr or Nd and 1 to 2% too small with Dy to Tm, against 0.5% too large with Y, La or Lu.", "The gap in r²SCAN+rVV10 is usually too narrow, but the 4f levels that are left out, above all Pr's and Tb's, can really lie inside a wide gap, and make the real one narrower still."], "values": {"formation_energy_eV_per_atom": -2.167, "energy_above_hull_meV_per_atom": 11, "band_gap_eV": 5.23, "gap_is_direct": false, "least_direct_gap_eV": 5.25, "density_g_per_cm3": 3.86, "volume_Å3_per_atom": 36.93, "magnetic_order_without_4f_moments": "none", "dimensions_of_bonding": 3, "is_polar": false, "nearest_neighbours_Å": {"Er–Br": 2.77, "Ca–Br": 2.88, "Rb–Br": 3.37}, "neighbours": {"Rb": "6 Br at 3.37 Å [RbBr₆ octahedron]", "Ca": "6 Br at 2.88 Å [CaBr₆ octahedron, angles 81 to 98°]", "Er": "6 Br at 2.77 Å [ErBr₆ octahedron, angles 85 to 98°]", "Br": "1 Er at 2.77 Å, 1 Ca at 2.88 Å and 1 Rb at 3.37 Å"}, "lowest_mixture_of_other_formulas": [{"formula": "RbCaBr3", "space_group": "Cmcm", "share_of_atoms": 0.556, "formation_energy_eV_per_atom": -2.219, "structure_is_by_analogy": true}, {"formula": "ErBr3", "space_group": "C2/m", "share_of_atoms": 0.444, "formation_energy_eV_per_atom": -2.126, "structure_is_by_analogy": true}], "energy_above_that_mixture_meV_per_atom": 11}, "structure": {"cell": {"a": 7.355, "c": 14.189}, "sites": [["Rb", "2b", 0, 0, 0], ["Ca", "2c", "1/3", "2/3", 0.25], ["Er", "2d", "2/3", "1/3", 0.25], ["Br", "12i", 0.0117, 0.3816, 0.6357]], "relaxed_in": "r²SCAN+rVV10", "before_relaxation": {"source": "a calculated one from the Alexandria database", "space_group": "P-31c", "cell": {"a": 7.455, "c": 15.071}, "sites": [["Rb", "2b", 0, 0, 0], ["Ca", "2c", "1/3", "2/3", 0.25], ["Er", "2d", "2/3", "1/3", 0.25], ["Br", "12i", 0.0126, 0.3797, 0.6423]]}}, "notes_on_the_results": {"notes": ["Through its 6 Br, Ca shares edges with 3 Er. Through its 6 Br, Er shares edges with 3 Ca. That count leaves out Rb.", "The formation energy is relative to bcc Rb, fcc Ca, hcp Er (taken without spin, though weak 5d moments would lower that metal by about 20 meV per atom in r²SCAN with 4f frozen) and solid Br₂.", "No moments survive from a start with parallel spins.", "The band gap is indirect, from a point near k = (0.33, 0, 0) to M. At their nearest, the two edges' k-points lie 0.16 Å⁻¹ apart. The least direct gap lies at M. Here k is in the reciprocal axes of the conventional cell."], "on_the_method": {"known_error": "On compounds with a large volume per atom in our tests, it missed measured formation enthalpies by 0.06 eV per atom and volumes by 1.7% on average. Its competing phases and elements may have used any of our builds. Put on one zero, their energies agreed within 0.13 meV per atom in nine of ten, but about one magnetic run in fifty ended in another state."}}, "run_times": {"relaxation_and_ground_state": ["The learned potential PET-OMat, first guess at the structure, which DFT may not use (18 atoms): 10 s on 4 vCPUs (AMD EPYC).", "Our DFT code, r²SCAN+rVV10 single point (18 atoms, 18 k-points, spin-polarised): 35 s on 4 vCPUs (Intel Xeon).", "Our DFT code, r²SCAN+rVV10 relaxation, 2 runs (18 atoms): 14 s (75 k-points, 2 steps) and 20 s (18 k-points, 8 steps) on 16 vCPUs (Intel Xeon).", "Our DFT code, r²SCAN+rVV10 single point with band energies, 2 runs (18 atoms, 18 k-points): 10 s (bands at 18 k-points) and 17 s (bands at 29 k-points) on 16 vCPUs (Intel Xeon).", "Together these used 19 vCPU-minutes."]}}